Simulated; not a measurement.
{"formula": "V4GeSiN2", "space_group": "P-6m2", "property": "magnetic ground state among collinear orders", "method": {"name": "r²SCAN", "program": "dft", "known_error": "On metals of V to Ni other than oxides and halides in our tests, it told rightly whether a magnet has a net moment or is an antiferromagnet in 82 of 96, made strong magnets' net moments 14% too large on average, and gave moments to 13 of 22 that have no magnetic order. Its competing phases and elements may have used any of our builds. Put on one zero, their energies agreed within 0.13 meV per atom in nine of ten, but about one magnetic run in fifty ended in another state."}, "notes": ["The moments are spins alone, and a site's is that within a sphere whose radius is about 0.4 of its atom's shortest bond.", "A label such as V1 counts that element's sites, in the structure's order.", "The polarisation is averaged over about 0.1 eV.", "Moments that are too large can reverse the polarisation's sign, as they do in iron.", "In our tests r²SCAN made most magnetic metals' net moments too large, a few by over half. A weak moment can be several times too large, and even a large one may not be real."], "caution": "Some of these results are doubtful; see the notes after them.", "structure": {"cell": {"a": 2.963, "c": 12.178}, "sites": [["V", "2g", 0, 0, 0.3406], ["V", "2h", "1/3", "2/3", 0.1663], ["Ge", "1a", 0, 0, 0], ["Si", "1d", "1/3", "2/3", 0.5], ["N", "2i", "2/3", "1/3", 0.2523]], "relaxed_in": "r²SCAN", "starting_structure": "a calculated one from the Open Quantum Materials Database"}, "values": {"magnetic_order": "ferrimagnetic", "kind_of_order_is_decided_in_this_method": true, "net_moment_μB_per_formula_unit": 0.25, "magnetisation_T": 0.032, "site_moments_μB": {"V1": -0.84, "V2": 0.94, "Ge": -0.03}, "spin_polarisation_at_fermi_level_percent": 14, "list_of_orders": [{"order": "the ground state's order (spins opposed in all of the V1–V2 pairs at 2.73 Å, none of the V2–V2 pairs at 2.96 Å, none of the V1–V1 pairs at 3.88 Å, all of the V1–V2 pairs at 4.03 Å and none of the V2–V2 pairs at 4.05 Å)", "energy_meV_per_magnetic_atom": 0}, {"order": "spins opposed in all of the V1–V2 pairs at 2.73 Å, none of the V2–V2 pairs at 2.96 Å, all of the V1–V1 pairs at 3.88 Å, all of the V1–V2 pairs at 4.03 Å and none of the V2–V2 pairs at 4.05 Å", "energy_meV_per_magnetic_atom": 14.8}, {"order": "spins opposed in 1/3 of the V1–V2 pairs at 2.73 Å, 2/3 of the V2–V2 pairs at 2.96 Å, none of the V1–V1 pairs at 3.88 Å, all of the V1–V2 pairs at 4.03 Å and none of the V2–V2 pairs at 4.05 Å (0.6 μB on V)", "energy_meV_per_magnetic_atom": 19.8}]}, "ground_state": {"method": "r²SCAN", "program": "dft", "energy_above_hull_meV_per_atom": 111}, "notes_on_the_results": {"notes": ["By their coarse meshes of k-points, the list's energies can be several meV off.", "Spins are opposed in all of the V1–V2 pairs at 2.73 Å and in none of the V1–V1 pairs at 2.96 Å. The pairs that N bridges at over 140° are V–N–V at 4.03 Å (179°), all opposed.", "This is the lowest state found from 17 collinear starts. The list's distances and energies, per V, are from rougher runs with fewer k-points, on the structure relaxed from parallel spins. Some spins of a parallel start turned over by themselves, so there is no relaxed parallel state to compare with. The list leaves out further states, from +20 up."]}}